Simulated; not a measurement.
{"formula": "MoO2Te", "space_group": "P-1", "property": "relaxed structure and formation energy", "method": {"name": "r²SCAN+U (U = 2.7 eV on Mo)", "program": "dft", "known_error": "On oxides and halides with a U in our tests, it missed measured formation enthalpies by 0.03 eV per atom and volumes by 1% on average. Its competing phases and elements may have used one too. Put on one zero, their energies agreed within 0.13 meV per atom in nine of ten, but about one magnetic run in fifty ended in another state."}, "notes": ["DFT took every step of the relaxation. No distortion of lower symmetry was looked for, except any that an order of spins or orbitals brings, so the crystal may be unstable against one.", "The values with spin–orbit coupling rest on a further run, with no atom moved and the spins started along c. All the others leave it out.", "The hull is built from a list of measured and predicted phases of these elements, in the same method. Most of those were relaxed by a learned potential and then loosely by DFT, which in a few left the potential's cell as it was.", "The energies of the metals with a U, and of O₂, F₂ and Cl₂, each have a shift that is fitted to measured formation enthalpies.", "The states at the Fermi level are averaged over about 0.1 eV.", "Our list of phases has no other structure of this formula, so none was compared.", "A non-collinear magnetic order, of which none was calculated, may be lower.", "r²SCAN+U can choose the wrong magnetic order, or give one to a crystal that really has none."], "caution": "Some of these results are doubtful; see the notes after them.", "structure": {"cell": {"a": 3.265, "b": 3.28, "c": 6.539, "alpha": 85.67, "beta": 79.14, "gamma": 63.39}, "sites": [["Mo", "1a", 0, 0, 0], ["O", "2i", 0.2809, 0.3459, 0.1554], ["Te", "1g", 0, 0.5, 0.5]], "relaxed_in": "r²SCAN+U (U = 2.7 eV on Mo)", "before_relaxation": {"source": "a calculated one from the Alexandria database", "space_group": "R-3m", "cell": {"a": 3.376, "c": 19.497}, "sites": [["Mo", "3a", 0, 0, 0], ["O", "6c", 0, 0, 0.3839], ["Te", "3b", 0, 0, 0.5]]}}, "values": {"formation_energy_eV_per_atom": -1.211, "energy_above_hull_meV_per_atom": 328, "band_gap_eV": 0.0, "states_at_fermi_level_per_eV_per_atom": 0.2, "unenhanced_sommerfeld_coefficient_mJ_per_K2_per_mol_of_atoms": 0.47, "density_g_per_cm3": 6.9, "volume_Å3_per_atom": 15.37, "magnetic_order": "antiferromagnetic", "kind_of_order_is_decided_in_this_method": false, "net_moment_μB_per_formula_unit": 0.0, "formation_energy_with_spin_orbit_eV_per_atom": -1.213, "band_gap_with_spin_orbit_eV": 0.0, "states_at_fermi_level_with_spin_orbit_per_eV_per_atom": 0.19, "dimensions_of_bonding": 3, "is_polar": false, "nearest_neighbours_Å": {"Mo–O": 2.15, "O–Te": 2.27}, "neighbours": {"Mo": "6 O (2 at 2.15, 2 at 2.17 and 2 at 2.18 Å) [MoO₆ octahedron, angles 76 to 104°]", "O": "3 Mo (1 at 2.15, 1 at 2.17 and 1 at 2.18 Å) and 1 Te at 2.27 Å", "Te": "2 O at 2.27 Å (180° apart)"}, "shortest_distances_of_other_pairs_Å": {"Mo–Mo": 3.26}, "lowest_mixture_of_other_formulas": [{"formula": "MoO2", "space_group": "P4_2/mnm", "share_of_atoms": 0.75, "formation_energy_eV_per_atom": -2.052, "structure_is_from": "the Materials Project"}, {"formula": "Te", "share_of_atoms": 0.25}], "energy_above_that_mixture_meV_per_atom": 328, "lower_form_from_a_second_start": {"space_group": "P-1", "cell": {"a": 3.189, "b": 5.385, "c": 9.96, "alpha": 91.21, "beta": 74.47, "gamma": 86.74}, "sites": [["Mo", "2i", 0.2486, 0.7502, 0.0008], ["O", "2i", 0.1658, 0.4229, 0.0996], ["O", "2i", 0.3348, 0.075, 0.8997], ["Te", "2i", 0.0518, 0.7465, 0.4392]]}}, "notes_on_the_results": {"notes": ["A second start reached a lower form with another magnetic state, so the kind of order isn't decided.", "The crystal's relaxation began in space group R-3m with 4 atoms in the primitive cell, and didn't keep that symmetry.", "Through its 6 O, Mo shares edges with 6 Mo. That count leaves out Te.", "Started from a learned potential's guess instead, DFT relaxes the crystal into another form, with space group P-1 and 20.55 Å³ per atom, which is 83 meV per atom lower, and which the energy above the hull doesn't count. That form is ferromagnetic, with moments of up to 1.21 μB within atomic spheres.", "Neighbours in that form: Mo has 6 O (4 at 2.03, 1 at 2.10 and 1 at 2.11 Å) [MoO₆ octahedron, angles 78 to 102°]. O1 has 3 Mo (2 at 2.03 and 1 at 2.10 Å). O2 has 3 Mo (2 at 2.03 and 1 at 2.11 Å). Te has 4 Te (1 at 2.93, 1 at 2.94 and 2 at 3.19 Å). The shortest Mo–Mo distance is 3.05 Å.", "In that form the strongest bonds, judged by their lengths, form layers, and the shortest contact between those is O–Te at 3.60 Å.", "The other values and the later notes are of the crystal, and not of that form.", "The formation energy is relative to Mo's fitted energy, O₂'s fitted energy and trigonal Te.", "Against the structure on which the magnetic orders were first compared, the lowest one's relaxation strains the crystal by up to 6.0% and shifts atoms by up to 0.05 Å.", "Occupations of the d shells' natural orbitals, out of 1 for each spin, with U = 2.7 eV on Mo: Mo, majority 0.98 × 3, 0.31, 0.29 and minority 0.25 × 2, 0.10, 0.09 × 2.", "The electrons with a U may settle in several states, and this is the lowest that a search found in this cell.", "A U works against bonds between atoms of Mo or W, and favours moments in their place. In our tests the U stretched the Mo–Mo pairs of four halides 0.6 to 0.7 Å beyond their measured lengths, which r²SCAN alone missed by 0.2 to 0.3. It stretched two other crystals' by 0.2, and left several as they were. In this crystal, atoms of Mo or W have moments, and their polyhedra share edges or faces. Not all such neighbours really bond. But if these do, their moments, their couplings and the gap may be false, and a form with shorter bonds may be more stable. An oxide may also seem much more stable than it is: of 36 with such moments, the U lowered the energy above the hull in 28, and by over 100 meV per atom in 11.", "The crystal comes out as a metal with its U, which suits insulators: a U favours moments, and an order of charges or orbitals that would open a gap can be missed."]}, "run_times": {"relaxation_and_ground_state": ["The learned potential PET-MAD, first guess at the structure, which DFT may not use (4 atoms): 11 s on 4 vCPUs (AMD EPYC).", "r²SCAN+U single point, 70 runs: from 6 s (4 atoms, 196 k-points, spin-polarised) to 57 s (8 atoms, 196 k-points, spin-polarised, light settings) on 4 vCPUs (AMD EPYC), summing to 16 min.", "r²SCAN+U single point, 23 runs (spin-polarised): from 6 s (8 atoms, 120 k-points, light settings) to 78 s (16 atoms, 1,200 k-points) on 16 vCPUs (AMD EPYC), summing to 7.5 min.", "r²SCAN+U search for the lowest filling of the orbitals, 6 runs (spin-polarised, light settings): from 3 s (4 atoms, 49 k-points) to 62 s (4 atoms, 30 k-points) on 4 vCPUs (AMD EPYC), summing to 2.2 min.", "r²SCAN+U relaxation, 37 runs (spin-polarised): from 14 s (8 atoms, 288 k-points, 2 steps) to 2.5 min (16 atoms, 320 k-points, 7 steps) on 16 vCPUs, summing to 35 min.", "r²SCAN+U relaxation, 2 runs (4 atoms, spin-polarised, 5 steps): 11 s (256 k-points) and 12 s (722 k-points) on 4 vCPUs (AMD EPYC).", "r²SCAN+U single point, 3 runs (4 atoms, light settings): from 11 s (338 k-points) to 40 s (256 k-points, spin-polarised) on 4 vCPUs (AMD EPYC), summing to 67 s.", "r²SCAN+U single point with band energies (8 atoms, 1,800 k-points, bands at 889 k-points, spin-polarised): 93 s on 16 vCPUs (AMD EPYC).", "r²SCAN+U single point with density of states (8 atoms, 180 k-points, 1,440-point k-mesh for the density of states, spin-polarised): 16 s on 16 vCPUs (AMD EPYC).", "r²SCAN+U+SOC single point with density of states (8 atoms, 180 k-points, 1,440-point k-mesh for the density of states): 3.2 min on 16 vCPUs (AMD EPYC).", "Together these used 14 vCPU-hours."]}}